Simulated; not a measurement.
{"formula": "AgNi(SO4)2", "space_group": "P-1", "property": "surface energy and band edges", "of": {"face": "(0 1 0)", "termination": "O (out of SO), with S (out of SO) at 1.45 Å and O at 1.73 Å beneath it as cut"}, "method": {"name": "r²SCAN on a slab, with HSE06 for the band edges that are marked so", "program": "dft", "known_error": "Magnets with a gap are untested, and on ten faces of other crystals ionisation energies were on average 0.8 eV too low in r²SCAN and 0.4 eV off in HSE06, and up to 1.7 and 1.1 too low."}, "notes": ["The slab was started in the crystal's magnetic order, and no other was tried at the face.", "The band edges given are the crystal's own.", "The surface stress is rough: in our test on one face of a metal, it went from 0.8 to 1.9 N/m with the mesh and the thickness.", "The moments are sizes, for each element's outermost atoms, however deep those lie. Each is within a sphere whose radius is about 0.4 of its atom's shortest bond, so a change in that bond at the face changes the value by that alone.", "The cut isn't flat, but goes round some atoms.", "The cut breaks 6.1 Ni–O (2.06 Å) bonds per nm², besides 6.1 Ag–O (2.76 Å) contacts, for the two new faces together.", "The slab's atoms weren't shaken in DFT, so any distortion that orders the orbitals at the face may have been missed. In our tests with a U on six faces whose ions have a choice of orbitals, shaking lowered two surface energies, by 12 and 23%.", "The slab is bare and stoichiometric. A learned potential (PET-OMat) chose its cut and starting positions, from which r²SCAN relaxed it, with its middle held. A reconstruction may have been missed.", "The remaining notes are on the crystal's structure and ground state.", "r²SCAN can choose the wrong magnetic order, or give one to a crystal that really has none."], "caution": "Some of these results are doubtful; see the notes after them.", "structure": {"cell": {"a": 4.701, "b": 4.874, "c": 6.946, "alpha": 94.21, "beta": 90.01, "gamma": 114.24}, "sites": [["Ag", "1a", 0, 0, 0], ["Ni", "1b", 0, 0, 0.5], ["S", "2i", 0.3617, 0.6647, 0.7241], ["O", "2i", 0.2405, 0.7631, 0.5628], ["O", "2i", 0.2546, 0.7294, 0.9145], ["O", "2i", 0.2832, 0.3379, 0.6975], ["O", "2i", 0.2841, 0.1673, 0.2705]], "relaxed_in": "r²SCAN", "starting_structure": "a calculated one, made by putting other elements into a structure from the Materials Project or the Crystallography Open Database and relaxing it with the learned potential PET-OMat", "slab": {"atoms": 120, "thickness_A": 22.2, "surface_cell": {"a": 6.95, "b": 9.4, "gamma": 90.0}}}, "values": {"surface_energy_J_per_m2": 0.49, "ionisation_energy_eV": 8.62, "electron_affinity_eV": 8.48, "ionisation_energy_hse06_eV": 10.22, "electron_affinity_hse06_eV": 8.77, "work_function_eV": 8.5, "gap_at_face_eV": 0.0, "tensile_surface_stress_averaged_over_directions_N_per_m": 0.3, "outer_atoms_move_out_from_slab_middle_A": {"O": -0.1}, "moment_within_spheres_of_topmost_atoms_μB": {"Ni": 1.62, "Ag": 0.4}, "their_moment_within_spheres_in_the_crystal_μB": {"Ni": 1.64, "Ag": 0.46}}, "ground_state": {"method": "r²SCAN", "program": "dft", "energy_above_hull_meV_per_atom": 0, "magnetic_order": "ferrimagnetic", "kind_of_order_is_decided_in_this_method": false}, "notes_on_the_results": {"notes": ["The slab has next to no gap. That may be because its faces have states of their own, but also because its d or f electrons have filled other orbitals than in the crystal, so all its values are doubtful.", "HSE06 was run on a mesh that is coarse for a slab with no gap, so its band edges are less sure.", "HSE06 changes the step in potential across the face by 0.6 eV, far more than usual, so its band edges are less sure.", "In r²SCAN+U (U = 2.4 eV on Ni) the crystal has a gap of 0.16 eV. Here it's relaxed and cut without the U, which our slabs keep only for closed shells, or for magnets with a clear gap. The slab's d or f electrons may still have settled in other orbitals than the crystal's, which isn't checked directly.", "The remaining notes are on the crystal's structure and ground state.", "The crystal's relaxation began in space group C2/m with 12 atoms in the primitive cell, and didn't keep that symmetry.", "The magnetic order is undecided, since an order that lay near or below parallel spins in rougher runs has no final run on this structure.", "Without a U, the gap in r²SCAN of a compound with moments on an open d shell can be several times too narrow."]}, "run_times": {"this_property": ["The learned potential PET-OMat, first guess at the structure, which DFT may not use (24 atoms): 20 s on 4 vCPUs (AMD EPYC).", "The learned potential PET-OMat, screening and relaxations of candidate slabs, 3 runs (at most 96 atoms): from 2.6 min (1 face) to 11 min (12 faces) on 16 vCPUs (AMD EPYC), summing to 19 min.", "r²SCAN relaxation in a fixed cell, 8 runs (spin-polarised, cell with vacuum): from 2.0 min (48 atoms, 15 k-points, 5 steps) to 8.3 min (144 atoms, 16 k-points, 8 steps) on 16 vCPUs, summing to 38 min.", "r²SCAN single point, 12 runs (spin-polarised): from 28 s (24 atoms, 126 k-points) to 6.7 min (120 atoms, 48 k-points, cell with vacuum) on 16 vCPUs, summing to 36 min.", "r²SCAN single point with band energies, 4 runs (spin-polarised): from 22 s (12 atoms, 144 k-points, bands at 1 k-point) to 11 min (144 atoms, 36 k-points, bands at 14 k-points, cell with vacuum) on 16 vCPUs (Intel Xeon), summing to 26 min.", "r²SCAN single point with band energies (12 atoms, 60 k-points, bands at 1 k-point, spin-polarised): 15 s on 4 vCPUs (Intel Xeon).", "HSE06 single point with band energies (12 atoms, 60 k-points, bands at 5 k-points, spin-polarised): 58 s on 16 vCPUs (Intel Xeon).", "HSE06 single point, 3 runs (spin-polarised, cell with vacuum): from 5.0 min (48 atoms, 8 k-points) to 41 min (96 atoms, 9 k-points) on 16 vCPUs (Intel Xeon), summing to 56 min.", "Together these used 47 vCPU-hours.", "These runs were for 3 cuts of its faces together."]}}